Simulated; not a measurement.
{"material": "amorphous SiO₂/largely crystalline HfO₂ with an oxide layer of 75% Ga and 25% W", "family": "dipole layers between amorphous silica and largely crystalline hafnia", "design": {"dopant": "W", "codopant": "Ga", "share": 75}, "added_cations_1e14_per_cm2": {"Ga": 5.44, "W": 1.81}, "method": "Learned potentials made this structure. NEP89 quenched the two films, and PET-MAD relaxed them, and then, with every mass set to 25 u, melted the middle of the stack at 5000 K, held it at 3200 K for 4.5 ps, cooled it to 1400 K in 9 ps and then to 100 K, and relaxed it. r²SCAN at 500 eV (PAW, Γ point, dipole correction) then relaxed it for up to 12 steps, towards 0.12 eV/Å. Atoms tagged 0 stayed where the potentials put them, and those tagged 2 moved as one body. The undoped stacks' and crystalline oxides' values were calculated beforehand in the DFT code, with the same PAW files. A threshold shift is the vacuum step of a blank, which is the same stack with a layer of HfO₂, less this stack's.", "check_against_measurements": "This method missed its check: for six elements, differences between mean shifts were 0.32 V off, where 0.25 was allowed and predicting no change gives 0.44. That supports a large change's direction, and not its size. The other quantities are unchecked. No measured shift was compared for Ga. No measured shift was compared for W.", "limits": "There is no silicon channel, gate metal or fixed charge, and the layer was put at the interface by hand. The potentials have no explicit long-range electrostatics. PET-MAD's energies favour large dipoles more than r²SCAN's do, so it probably exaggerates differences between layers. The slab's free faces can set its gap. The melt's height is fixed by an assumed volume for each oxide, which the added thickness mostly repeats.", "note": "This is one small glass. Its step scatters from glass to glass by 0.6 to 1.2 V, depending on the layer, so only the mean of many is a prediction. A state's shares are as the DFT code divides it among the atoms, and another division would give other shares.", "zero_of_the_shifts": "The blank only adds HfO₂ to HfO₂, which should shift nothing, yet its vacuum step lies 0.26 ± 0.05 V from that of the stack with no layer, for an unknown cause. So the zero of these shifts is unsure by about that much, and those from the blank were mostly more negative than the measured ones.", "threshold_shift_of_all_cells_V": {"mean": 0.185, "standard_error": 0.071, "cells": 127, "mean_from_the_stack_with_no_layer": 0.453}, "r2SCAN": {"vacuum_step_hafnia_less_silica_eV": -1.298, "slab_gap_eV": 2.828, "highest_filled_state_shares": {"O": 0.95, "Si": 0.0, "Hf": 0.05, "Ga": 0.0, "W": 0.0}, "lowest_empty_state_shares": {"O": 0.4, "Si": 0.0, "Hf": 0.04, "Ga": 0.02, "W": 0.55}, "threshold_shift_V": -0.563, "largest_force_left_eV_per_angstrom": 0.064, "dopants": {"Ga": {"effective_coordination_number": 4.03, "oxygen_bond_angstrom": 1.869, "share_of_its_oxygens_on_Si": 0.32, "share_of_its_oxygens_on_Hf": 0.55}, "W": {"effective_coordination_number": 4.39, "oxygen_bond_angstrom": 1.818, "share_of_its_oxygens_on_Si": 0.11, "share_of_its_oxygens_on_Hf": 0.56}}, "Si_O_Si_bridges": 44, "oxygens_on_one_Si": 8, "O_O_bonds": 0}, "structure_from_the_learned_potentials": {"cell_angstrom": [10.5, 10.5, 29.0], "elements": "O O O O Si O Si O O O O O Si O O Si Si Si O Si Si O O O Si O Si O O Si O O O Si O O O O O Si Si O O Si O O O O O Si Si O O O O O O Si Si O Si O O O Si Si O O Si O O Si O Hf Hf O O O O O O O O O O O O Hf O O Hf Hf O O O Hf Hf O O Hf O Hf Hf O Hf Hf Hf Hf O O Hf O Hf O O O O O O O O O O Hf O O O O Hf Hf Hf Hf O O O O Hf O Hf O O Hf O O O O Ga O W Ga O O O O O Ga O O O Ga W Ga O O Ga O O", "tags": "01001111001000010100011011110001001000001110110010001011111100011010110121211222221112211222122211121112112111222212111121112122211212222221211111111111111111111111111", "positions_angstrom": [[7.958, 3.794, 7.54], [6.219, 8.517, 9.911], [5.118, 6.359, 5.239], [9.864, 5.05, 5.989], [2.878, 9.748, 9.428], [0.793, 2.846, 9.656], [3.303, 4.751, 10.62], [6.404, 10.091, 11.959], [9.252, 0.925, 7.691], [0.346, 1.408, 5.558], [4.548, 4.068, 11.453], [6.62, 9.999, 7.553], [1.799, 3.466, 8.502], [5.679, 4.941, 7.328], [5.818, 0.955, 5.38], [2.399, 7.503, 14.151], [1.825, 1.175, 6.235], [6.301, 8.53, 11.542], [1.164, 7.209, 6.446], [4.845, 2.131, 5.931], [5.746, 4.946, 5.696], [6.366, 3.665, 9.589], [6.536, 2.26, 11.736], [1.703, 10.051, 6.241], [0.854, 1.386, 10.362], [4.954, 7.868, 12.155], [8.122, 6.167, 11.593], [7.091, 4.89, 11.771], [5.318, 7.782, 7.569], [0.31, 5.913, 7.02], [3.46, 8.271, 5.894], [1.846, 4.814, 11.318], [8.858, 8.914, 8.72], [5.643, 9.071, 8.502], [3.008, 8.869, 10.756], [2.117, 8.838, 8.32], [7.311, 4.863, 5.231], [4.976, 3.59, 5.179], [1.847, 2.175, 7.523], [2.095, 8.552, 6.721], [9.441, 7.461, 9.328], [0.931, 6.86, 14.393], [7.673, 0.622, 9.869], [9.296, 1.217, 6.061], [9.841, 4.745, 15.641], [3.183, 3.905, 9.226], [4.357, 10.012, 8.82], [9.771, 6.56, 8.046], [8.28, 6.543, 10.026], [6.4, 3.652, 8.012], [5.002, 7.804, 5.969], [8.697, 2.614, 5.485], [0.203, 7.503, 10.363], [8.28, 0.032, 5.512], [10.227, 0.314, 9.946], [9.308, 2.89, 13.571], [3.744, 6.313, 10.355], [8.947, 0.034, 9.006], [7.292, 0.845, 11.44], [2.438, 7.094, 12.499], [6.719, 10.214, 5.916], [3.318, 1.574, 5.658], [5.481, 2.404, 7.441], [0.637, 1.618, 11.974], [9.918, 1.414, 13.027], [8.514, 4.124, 6.043], [2.243, 0.651, 9.924], [6.064, 8.851, 5.291], [6.113, 3.732, 11.16], [7.49, 7.593, 12.157], [1.253, 4.799, 7.753], [3.577, 7.535, 11.4], [6.21, 2.409, 21.997], [8.776, 9.595, 19.606], [7.675, 2.407, 23.39], [1.08, 10.421, 16.369], [6.658, 6.346, 16.611], [0.957, 5.91, 22.0], [0.958, 9.414, 21.997], [0.96, 2.413, 22.007], [8.933, 9.423, 21.799], [3.721, 7.663, 23.756], [4.52, 3.92, 16.089], [10.025, 6.047, 18.13], [10.171, 9.353, 18.162], [6.528, 4.155, 23.819], [3.684, 9.424, 21.801], [9.482, 10.226, 16.292], [0.909, 2.697, 18.813], [3.72, 4.161, 23.767], [5.097, 7.658, 22.29], [7.68, 5.906, 23.389], [9.152, 8.021, 15.787], [1.283, 7.662, 23.809], [8.936, 2.41, 21.808], [5.091, 0.66, 22.289], [6.255, 4.355, 17.413], [5.314, 2.68, 18.204], [5.204, 0.857, 15.954], [10.342, 0.663, 22.292], [2.228, 9.888, 19.175], [0.207, 6.689, 16.203], [1.278, 8.228, 18.927], [6.533, 7.658, 23.815], [1.124, 4.747, 18.724], [5.974, 7.357, 18.423], [7.68, 9.411, 23.386], [3.68, 2.411, 19.509], [10.358, 0.603, 20.112], [10.12, 7.771, 20.188], [2.43, 5.91, 23.386], [6.207, 9.409, 22.0], [2.428, 2.411, 23.394], [8.967, 4.162, 23.763], [6.391, 8.729, 14.942], [1.276, 0.66, 23.818], [2.499, 9.101, 14.179], [7.861, 0.88, 19.837], [7.634, 7.918, 19.509], [4.878, 7.342, 20.075], [8.967, 0.659, 23.764], [2.814, 4.192, 19.658], [5.186, 3.935, 20.263], [8.773, 6.136, 19.708], [6.524, 0.66, 23.815], [7.83, 0.42, 15.364], [3.718, 0.663, 23.763], [1.279, 4.164, 23.821], [10.345, 7.662, 22.287], [6.498, 2.325, 19.838], [1.194, 0.726, 18.17], [10.344, 4.159, 22.295], [7.764, 9.832, 17.542], [8.934, 5.912, 21.803], [8.972, 7.664, 23.756], [3.687, 5.907, 21.803], [2.429, 9.414, 23.384], [3.685, 2.415, 21.808], [5.092, 4.156, 22.294], [7.384, 3.582, 15.746], [6.208, 5.906, 22.004], [9.456, 2.326, 19.374], [2.066, 6.478, 19.445], [4.543, 5.76, 17.956], [7.809, 3.24, 18.564], [5.424, 9.003, 17.43], [3.788, 5.819, 19.86], [7.784, 5.804, 14.179], [8.56, 4.233, 14.599], [1.834, 0.198, 14.706], [3.52, 6.692, 14.994], [2.739, 1.733, 14.725], [5.016, 1.002, 20.162], [9.966, 4.328, 20.087], [7.034, 5.556, 18.944], [7.493, 7.29, 15.296], [1.534, 7.791, 17.031], [1.734, 5.08, 16.842], [8.644, 0.773, 12.309], [0.709, 6.211, 11.584], [6.388, 10.052, 16.198], [3.485, 5.466, 16.334], [9.556, 5.73, 12.259], [9.682, 1.328, 17.568], [3.826, 2.161, 16.082], [10.434, 0.505, 14.264], [2.978, 1.701, 17.728]]}, "structure_after_r2SCAN": {"cell_angstrom": [10.5, 10.5, 29.0], "elements": "O O O O Si O Si O O O O O Si O O Si Si Si O Si Si O O O Si O Si O O Si O O O Si O O O O O Si Si O O Si O O O O O Si Si O O O O O O Si Si O Si O O O Si Si O O Si O O Si O Hf Hf O O O O O O O O O O O O Hf O O Hf Hf O O O Hf Hf O O Hf O Hf Hf O Hf Hf Hf Hf O O Hf O Hf O O O O O O O O O O Hf O O O O Hf Hf Hf Hf O O O O Hf O Hf O O Hf O O O O Ga O W Ga O O O O O Ga O O O Ga W Ga O O Ga O O", "tags": "01001111001000010100011011110001001000001110110010001011111100011010110121211222221112211222122211121112112111222212111121112122211212222221211111111111111111111111111", "positions_angstrom": [[7.958, 3.794, 7.54], [6.212, 8.517, 9.906], [5.118, 6.359, 5.239], [9.864, 5.05, 5.989], [2.875, 9.76, 9.426], [0.772, 2.852, 9.636], [3.272, 4.765, 10.652], [6.39, 10.114, 11.946], [9.252, 0.925, 7.691], [0.346, 1.408, 5.558], [4.53, 4.095, 11.471], [6.62, 9.999, 7.553], [1.799, 3.466, 8.502], [5.679, 4.941, 7.328], [5.818, 0.955, 5.38], [2.308, 7.647, 14.142], [1.825, 1.175, 6.235], [6.275, 8.556, 11.534], [1.164, 7.209, 6.446], [4.845, 2.131, 5.931], [5.746, 4.946, 5.696], [6.355, 3.716, 9.59], [6.499, 2.274, 11.708], [1.703, 10.051, 6.241], [0.843, 1.398, 10.357], [4.932, 7.891, 12.155], [8.091, 6.185, 11.597], [7.075, 4.894, 11.815], [5.318, 7.782, 7.569], [0.31, 5.913, 7.02], [3.46, 8.271, 5.894], [1.82, 4.828, 11.36], [8.858, 8.914, 8.72], [5.643, 9.071, 8.502], [2.994, 8.887, 10.755], [2.117, 8.838, 8.32], [7.311, 4.863, 5.231], [4.976, 3.59, 5.179], [1.847, 2.175, 7.523], [2.095, 8.552, 6.721], [9.428, 7.453, 9.332], [0.827, 7.032, 14.382], [7.672, 0.629, 9.862], [9.296, 1.217, 6.061], [9.822, 4.882, 15.549], [3.16, 3.914, 9.258], [4.357, 10.012, 8.82], [9.771, 6.56, 8.046], [8.273, 6.516, 10.023], [6.4, 3.652, 8.012], [5.002, 7.804, 5.969], [8.697, 2.614, 5.485], [0.17, 7.488, 10.39], [8.28, 0.032, 5.512], [10.23, 0.31, 9.944], [9.263, 3.011, 13.506], [3.698, 6.33, 10.377], [8.946, 0.034, 9.008], [7.275, 0.87, 11.428], [2.395, 7.149, 12.516], [6.719, 10.214, 5.916], [3.318, 1.574, 5.658], [5.481, 2.404, 7.441], [0.61, 1.673, 11.957], [9.871, 1.535, 13.002], [8.514, 4.124, 6.043], [2.238, 0.666, 9.92], [6.064, 8.851, 5.291], [6.089, 3.752, 11.162], [7.479, 7.629, 12.119], [1.253, 4.799, 7.753], [3.546, 7.557, 11.417], [6.023, 2.613, 21.998], [8.631, 9.802, 19.582], [7.488, 2.611, 23.391], [1.028, 10.585, 16.356], [6.55, 6.506, 16.602], [0.77, 6.113, 22.002], [0.77, 9.618, 21.998], [0.773, 2.616, 22.008], [8.746, 9.626, 21.801], [3.534, 7.867, 23.757], [4.449, 4.098, 16.053], [9.875, 6.206, 18.1], [10.078, 9.578, 18.167], [6.34, 4.359, 23.82], [3.497, 9.628, 21.802], [9.426, 10.405, 16.267], [0.852, 2.871, 18.887], [3.532, 4.365, 23.768], [4.91, 7.862, 22.292], [7.492, 6.11, 23.39], [9.068, 8.204, 15.814], [1.095, 7.866, 23.81], [8.748, 2.614, 21.809], [4.904, 0.864, 22.29], [6.193, 4.518, 17.355], [5.18, 2.926, 18.222], [5.178, 1.068, 15.974], [10.154, 0.866, 22.293], [2.125, 10.098, 19.168], [0.115, 6.845, 16.205], [1.151, 8.445, 18.944], [6.345, 7.861, 23.816], [0.991, 4.934, 18.744], [5.834, 7.513, 18.42], [7.492, 9.615, 23.387], [3.533, 2.633, 19.494], [10.194, 0.794, 20.112], [9.973, 7.976, 20.176], [2.242, 6.113, 23.387], [6.02, 9.613, 22.002], [2.241, 2.615, 23.396], [8.78, 4.365, 23.764], [6.311, 8.892, 14.923], [1.088, 0.863, 23.82], [2.404, 9.243, 14.122], [7.72, 1.086, 19.803], [7.507, 8.11, 19.448], [4.729, 7.538, 20.067], [8.779, 0.863, 23.766], [2.675, 4.41, 19.686], [5.029, 4.146, 20.276], [8.639, 6.337, 19.691], [6.337, 0.864, 23.816], [7.78, 0.55, 15.299], [3.53, 0.866, 23.764], [1.092, 4.367, 23.822], [10.157, 7.866, 22.289], [6.355, 2.539, 19.847], [1.124, 0.931, 18.136], [10.156, 4.363, 22.296], [7.701, 10.083, 17.522], [8.747, 6.116, 21.805], [8.784, 7.867, 23.758], [3.5, 6.111, 21.804], [2.241, 9.618, 23.386], [3.497, 2.618, 21.81], [4.904, 4.36, 22.296], [7.356, 3.791, 15.654], [6.021, 6.109, 22.005], [9.337, 2.499, 19.319], [1.912, 6.675, 19.447], [4.417, 5.927, 17.955], [7.679, 3.4, 18.512], [5.392, 9.181, 17.414], [3.648, 6.017, 19.859], [7.764, 6.021, 14.177], [8.535, 4.418, 14.491], [1.778, 0.346, 14.685], [3.41, 6.859, 15.022], [2.72, 1.855, 14.686], [4.868, 1.232, 20.159], [9.809, 4.514, 20.068], [6.913, 5.721, 18.938], [7.409, 7.465, 15.31], [1.4, 7.968, 17.054], [1.632, 5.252, 16.869], [8.624, 0.833, 12.296], [0.684, 6.227, 11.633], [6.333, 10.23, 16.173], [3.388, 5.625, 16.348], [9.512, 5.734, 12.296], [9.636, 1.549, 17.527], [3.768, 2.341, 16.052], [10.386, 0.657, 14.261], [2.883, 1.926, 17.68]]}, "run_times": ["melt and quench of 2 cells with the learned potential PET-MAD, 64 runs (167 atoms): 2,090 to 6,713 s each on 4 vCPUs (AMD EPYC, Intel Xeon).", "r²SCAN relaxation, 127 runs (167 atoms): 114 to 1,337 s each on 16 vCPUs (AMD EPYC, Intel Xeon).", "HSE06 single point, 4 runs (167 atoms): 432 to 1,443 s each on 16 vCPUs (AMD EPYC, Intel Xeon)."]}